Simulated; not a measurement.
{"material": "amorphous As₂₇Ge₂₂Te₅₁", "nominal_atomic_percent": {"As": 27.0, "Ge": 22.0, "Te": 51.0}, "how_its_cells_were_made": "A learned potential (a NEP) cooled 6 melts of about 99 atoms (starting temperature 1200 K) at 0.7 K/ps, under 0.3 GPa, and another, PET-MAD, annealed them. VASP, in r²SCAN+rVV10 without spin, then relaxed each glass's atoms and volume at 0 K. The melts were cooled under a load, which was chosen to bring six trial glasses near their measured densities. So fast a quench leaves more disorder than a real glass has, and the composition may really crystallise or unmix.", "cell": "Number 4 of 6. One cell's values scatter about the glass's.", "atoms_in_the_cell": {"As": 26, "Ge": 22, "Te": 50}, "structure": {"method": "A learned potential's quench, last relaxed in r²SCAN+rVV10 by our DFT code.", "cubic_cell_side_angstrom": 14.655, "positions_angstrom": {"As": [[5.02, 12.28, 2.62], [10.32, 5.57, 1.68], [1.38, 3.25, 10.88], [8.67, 5.3, 3.5], [4.81, 11.15, 11.84], [6.74, 1.43, 8.75], [2.76, 1.91, 2.65], [1.0, 2.93, 5.11], [3.2, 0.74, 8.26], [2.69, 4.31, 2.09], [0.26, 0.37, 1.65], [11.94, 4.66, 7.11], [4.62, 2.48, 9.37], [11.18, 11.77, 12.76], [2.89, 8.44, 13.13], [11.79, 5.43, 4.75], [4.86, 12.21, 9.57], [10.23, 3.54, 4.3], [0.77, 4.91, 3.59], [9.85, 7.06, 4.84], [4.34, 1.34, 4.69], [8.65, 12.9, 8.92], [10.35, 10.36, 1.79], [2.91, 13.66, 10.03], [3.84, 9.08, 10.93], [12.11, 7.59, 11.78]], "Ge": [[8.36, 12.74, 4.62], [5.47, 7.38, 0.67], [0.41, 6.43, 11.33], [5.61, 14.61, 3.03], [6.61, 13.91, 9.94], [13.71, 12.64, 9.76], [9.21, 1.26, 12.29], [12.38, 9.68, 8.85], [0.03, 9.74, 3.0], [3.76, 5.7, 5.88], [4.47, 4.96, 3.67], [5.87, 8.17, 7.96], [2.43, 7.78, 5.84], [0.24, 14.63, 7.33], [8.78, 5.46, 14.48], [6.1, 4.21, 12.24], [9.48, 10.32, 9.34], [10.47, 7.9, 2.57], [11.69, 0.95, 8.54], [1.53, 12.95, 1.38], [13.97, 4.05, 14.33], [8.71, 11.87, 13.01]], "Te": [[4.56, 1.16, 0.91], [8.86, 14.33, 6.67], [13.5, 0.09, 13.95], [10.5, 11.36, 4.24], [13.52, 14.08, 3.6], [10.38, 14.11, 10.52], [5.77, 7.19, 3.25], [3.21, 13.44, 14.08], [14.05, 11.39, 4.93], [9.59, 3.51, 6.87], [2.77, 5.53, 10.66], [2.71, 12.78, 3.73], [4.3, 9.68, 0.3], [12.45, 13.25, 7.36], [7.98, 9.55, 7.25], [2.4, 8.56, 3.33], [10.7, 7.64, 9.54], [7.16, 14.11, 12.61], [7.14, 3.48, 0.02], [14.33, 8.93, 10.71], [11.34, 9.27, 13.72], [0.07, 10.91, 0.71], [14.11, 0.74, 9.9], [11.74, 2.84, 13.52], [4.0, 5.92, 13.77], [2.14, 11.33, 12.37], [4.55, 1.95, 11.93], [6.25, 3.13, 4.23], [5.84, 7.44, 10.46], [14.46, 6.58, 13.92], [13.74, 4.45, 10.27], [6.18, 11.32, 4.8], [13.15, 7.7, 2.54], [2.15, 4.09, 7.2], [8.19, 2.91, 10.43], [7.75, 7.79, 14.18], [6.16, 5.85, 6.83], [4.89, 14.03, 6.83], [3.79, 9.57, 7.18], [13.22, 2.51, 6.03], [0.3, 6.74, 7.04], [11.26, 13.38, 0.17], [1.36, 2.68, 13.49], [13.13, 8.84, 6.36], [8.02, 11.2, 0.87], [10.36, 5.09, 12.43], [8.21, 0.17, 3.05], [7.68, 10.14, 11.36], [13.6, 3.6, 2.22], [1.39, 12.25, 8.37]]}}, "density": {"method": "The volume that VASP's r²SCAN+rVV10 gave after the learned potential's quench.", "known_error": "It was about 4% under the measured density in 32 chalcogenide glasses and films.", "g_per_cm3": 5.24}, "thermal_conductivity": {"method": "Calculated by the harmonic theory of Allen and Feldman, in r²SCAN+rVV10 without spin, by our plane-wave PAW DFT code. That relaxed the cell's atoms again at its volume, to 0.003 eV/Å, and found its force constants by perturbation theory, at 300 eV and Γ. They were interpolated to 4×4×4 wavevectors, with the long-ranged forces of the Born charges. A mode's diffusivity sums its couplings to the others by the heat flux, and we gave that sum's delta function a Gaussian's standard deviation of 0.33 meV, which is four spacings of the lower half of the modes. The modes have Bose–Einstein statistics, and the structure is frozen at every temperature. Anharmonicity, the long free paths of sound waves, any electrons' heat and a film's interfaces are left out.", "known_error": "It usually reads low, and it failed its check on changes. For about 35 chalcogenide glasses and films at room temperature, it gave a median of about 0.75 of the measured value, and 0.6 to 1.15 for eight in ten. Most bulk selenides read about 0.7, as did Ge₂Sb₂Te₅, the best-measured film, while one laboratory's films and two Te-rich glasses mostly read high. It followed the changes among bulk Ge–Ga–Se glasses, but among like tellurides it did worse than assuming none. Other temperatures are unchecked, and many such glasses soften or crystallise below 600 K.", "at_300_k_w_per_m_k": 0.137, "along_x_y_and_z_at_300_k_w_per_m_k": [0.136, 0.145, 0.13], "by_temperature_w_per_m_k": {"100 K": 0.128, "150 K": 0.133, "200 K": 0.135, "250 K": 0.136, "300 K": 0.137, "400 K": 0.138, "500 K": 0.138, "600 K": 0.138}}, "dielectric_response": {"method": "Perturbation theory in r²SCAN+rVV10 by our DFT code, on one shifted k-point, with the ions' part from the harmonic modes at Γ. One soft mode can dominate that part in a cell.", "known_error": "These weren't checked against measurements, and defect levels in a quenched cell's gap can inflate them. In 99 chalcogenide cells the electronic constant was a median 6% above that of a method in VASP, and the static one 9%. In this cell, the program warned that the k-points may be too few for this response.", "electronic_dielectric_constant": 16.6, "static_dielectric_constant": 29.8, "mean_born_charges_e": {"As": 0.7, "Ge": 2.02, "Te": -1.26}}, "run_times": ["r²SCAN+rVV10 relaxation, perturbation theory with a field and Allen–Feldman sums in our DFT code (98 atoms): 1,124 s on 16 vCPUs (AMD EPYC)."]}